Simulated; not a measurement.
{"formula": "Cu3Ni(OH)6Cl2", "space_group": "R-3m", "property": "infrared spectrum", "method": {"name": "r²SCAN+U (U = 2.4 eV on Ni), from the harmonic vibrations at Γ and the Born charges, with those charges from Berry phases, and with the electronic permittivity in HSE06", "program": "dft", "known_error": "In our tests of r²SCAN on 200 measured infrared and Raman lines of 41 crystals, half of the frequencies were within 1.6% and nine in ten within 7%, soft ones worst, but no intensity was compared with a measurement; none of those tests was on a magnet."}, "notes": ["In our tests HSE06's electronic permittivity was 5% below the measured one in MnO, and 7 to 25% below PBEsol+U's in four oxides.", "By symmetry, the optical modes are 5A1g + 7Eg, seen in Raman spectra alone; 7A2u + 10Eu, seen in infrared spectra alone; and 3A1u + 2A2g, seen in neither.", "Only a few kinds of bond are examined in naming a mode's motion, so it may also stretch others.", "The magnetic order has less symmetry than the atoms, and the modes are averaged over its domains, so any splitting that it causes is left out.", "The lines are at their harmonic, transverse frequencies. Stability away from Γ wasn't calculated. Intensities are areas, averaged over directions and for a mole of the formula as it's written. A relative one has the largest as 100, and is null where symmetry forbids the line. Brackets give the direction of the field that is absorbed. Only the main shares of the kinetic energy are given.", "Harmonic stretches of bonds to H lie several per cent above the real ones.", "The remaining notes are on the crystal's structure and ground state.", "r²SCAN+U can choose the wrong magnetic order, or give one to a crystal that really has none."], "caution": "The crystal's structure or ground state is in some doubt; see the notes after the results.", "structure": {"cell": {"a": 6.879, "c": 13.688}, "sites": [["Cu", "9d", 0.5, 0, 0.5], ["Ni", "3a", 0, 0, 0], ["O", "18h", 0.1254, 0.8746, 0.1057], ["H", "18h", 0.1332, 0.8668, 0.5905], ["Cl", "6c", 0, 0, 0.3121]], "relaxed_in": "r²SCAN+U (U = 2.4 eV on Ni)", "starting_structure": "a calculated one from the Materials Project"}, "values": {"infrared_active_lines": 17, "strongest_line_cm-1": 3437, "its_intensity_km_per_mol": 7369, "total_intensity_km_per_mol": 14277, "highest_polar_longitudinal_frequency_cm-1": 3526, "lines": [{"frequency_cm-1": 106, "symmetry": "Eu (⊥ c)", "relative_intensity": 0, "raman_active": false, "kinetic_energy": "Cu 79%"}, {"frequency_cm-1": 114, "symmetry": "Eu (⊥ c)", "relative_intensity": 2, "raman_active": false, "kinetic_energy": "Cl 62%, Cu 24%"}, {"frequency_cm-1": 122, "symmetry": "A1u", "relative_intensity": null, "raman_active": false, "kinetic_energy": "Cu 80%, O 17%"}, {"frequency_cm-1": 124, "symmetry": "Eg", "relative_intensity": null, "raman_active": true, "kinetic_energy": "Cl 93%"}, {"frequency_cm-1": 142, "symmetry": "A1g", "relative_intensity": null, "raman_active": true, "kinetic_energy": "Cl 95%"}, {"frequency_cm-1": 155, "symmetry": "A2u (∥ c)", "relative_intensity": 3, "raman_active": false, "kinetic_energy": "Cl 66%, Cu 33%"}, {"frequency_cm-1": 179, "symmetry": "A2u (∥ c)", "relative_intensity": 0, "raman_active": false, "kinetic_energy": "Cu 45%, Ni 33%"}, {"frequency_cm-1": 190, "symmetry": "Eu (⊥ c)", "relative_intensity": 0, "raman_active": false, "kinetic_energy": "Cu 59%, Ni 20%"}, {"frequency_cm-1": 227, "symmetry": "Eu (⊥ c)", "relative_intensity": 0, "raman_active": false, "kinetic_energy": "Cu 49%, Ni 35%"}, {"frequency_cm-1": 284, "symmetry": "Eg", "relative_intensity": null, "raman_active": true, "kinetic_energy": "O 93%", "motion": "shifts OH groups"}, {"frequency_cm-1": 288, "symmetry": "A2g", "relative_intensity": null, "raman_active": false, "kinetic_energy": "O 92%", "motion": "shifts OH groups"}, {"frequency_cm-1": 315, "symmetry": "A2u (∥ c)", "relative_intensity": 0, "raman_active": false, "kinetic_energy": "Cu 57%, Ni 39%"}, {"frequency_cm-1": 359, "symmetry": "Eu (⊥ c)", "relative_intensity": 3, "raman_active": false, "kinetic_energy": "O 77%", "motion": "shifts OH groups"}, {"frequency_cm-1": 371, "symmetry": "Eg", "relative_intensity": null, "raman_active": true, "kinetic_energy": "O 90%", "motion": "shifts OH groups"}, {"frequency_cm-1": 397, "symmetry": "A2u (∥ c)", "relative_intensity": 5, "raman_active": false, "kinetic_energy": "O 68%, Cu 16%", "motion": "shifts OH groups"}, {"frequency_cm-1": 402, "symmetry": "A1g", "relative_intensity": null, "raman_active": true, "kinetic_energy": "O 92%", "motion": "shifts OH groups"}, {"frequency_cm-1": 441, "symmetry": "A1u", "relative_intensity": null, "raman_active": false, "kinetic_energy": "O 73%, Cu 20%", "motion": "shifts OH groups"}, {"frequency_cm-1": 463, "symmetry": "Eg", "relative_intensity": null, "raman_active": true, "kinetic_energy": "O 93%", "motion": "shifts OH groups"}, {"frequency_cm-1": 469, "symmetry": "Eu (⊥ c)", "relative_intensity": 10, "raman_active": false, "kinetic_energy": "O 70%, Cu 21%", "motion": "shifts OH groups"}, {"frequency_cm-1": 491, "symmetry": "Eu (⊥ c)", "relative_intensity": 2, "raman_active": false, "kinetic_energy": "O 77%", "motion": "shifts OH groups"}, {"frequency_cm-1": 508, "symmetry": "A1g", "relative_intensity": null, "raman_active": true, "kinetic_energy": "O 93%", "motion": "shifts OH groups"}, {"frequency_cm-1": 509, "symmetry": "A2u (∥ c)", "relative_intensity": 0, "raman_active": false, "kinetic_energy": "O 86%", "motion": "shifts OH groups"}, {"frequency_cm-1": 766, "symmetry": "Eg", "relative_intensity": null, "raman_active": true, "kinetic_energy": "H 95%", "motion": "turns OH groups"}, {"frequency_cm-1": 799, "symmetry": "A2u (∥ c)", "relative_intensity": 11, "raman_active": false, "kinetic_energy": "H 95%", "motion": "turns OH groups"}, {"frequency_cm-1": 819, "symmetry": "Eu (⊥ c)", "relative_intensity": 0, "raman_active": false, "kinetic_energy": "H 93%", "motion": "turns OH groups"}, {"frequency_cm-1": 919, "symmetry": "A1g", "relative_intensity": null, "raman_active": true, "kinetic_energy": "H 95%", "motion": "turns OH groups"}, {"frequency_cm-1": 920, "symmetry": "A2g", "relative_intensity": null, "raman_active": false, "kinetic_energy": "H 92%", "motion": "turns OH groups"}, {"frequency_cm-1": 963, "symmetry": "A1u", "relative_intensity": null, "raman_active": false, "kinetic_energy": "H 90%", "motion": "turns OH groups"}, {"frequency_cm-1": 984, "symmetry": "Eg", "relative_intensity": null, "raman_active": true, "kinetic_energy": "H 93%", "motion": "turns OH groups"}, {"frequency_cm-1": 984, "symmetry": "Eu (⊥ c)", "relative_intensity": 4, "raman_active": false, "kinetic_energy": "H 91%", "motion": "turns OH groups"}, {"frequency_cm-1": 3437, "symmetry": "Eu (⊥ c)", "relative_intensity": 100, "raman_active": false, "kinetic_energy": "H 94%", "motion": "stretches O–H"}, {"frequency_cm-1": 3439, "symmetry": "Eg", "relative_intensity": null, "raman_active": true, "kinetic_energy": "H 94%", "motion": "stretches O–H"}, {"frequency_cm-1": 3480, "symmetry": "A2u (∥ c)", "relative_intensity": 52, "raman_active": false, "kinetic_energy": "H 94%", "motion": "stretches O–H"}, {"frequency_cm-1": 3490, "symmetry": "A1g", "relative_intensity": null, "raman_active": true, "kinetic_energy": "H 94%", "motion": "stretches O–H"}]}, "ground_state": {"method": "r²SCAN+U", "program": "dft", "energy_above_hull_meV_per_atom": 0, "magnetic_order": "antiferromagnetic", "kind_of_order_is_decided_in_this_method": false}, "notes_on_the_results": {"notes": ["The Born charges, as means over directions and each element's atoms, are 1.91 for Cu, 1.90 for Ni, −1.39 for O, 0.57 for H and −1.35 for Cl. A line's dipole needn't follow from the mean Born charges, since their principal values run from 1.50 to 2.42 for Cu, from 1.56 to 2.58 for Ni and from 0.13 to 1.35 for H.", "The remaining notes are on the crystal's structure and ground state.", "The magnetic order is undecided, since the lowest states are too close to rank with confidence.", "A non-collinear magnetic order, of which none was calculated, is likely to be lower.", "In its magnetic order, a distortion shifts atoms by up to 0.02 Å, which is averaged out in the structure that is given.", "The crystal has moments on Cu, which has no U, and in our tests on such compounds the gap in r²SCAN+U was typically a third of HSE06's."]}, "run_times": {"this_property": ["r²SCAN+U finite-difference Γ-point phonons with their ground state (36 atoms, 60 k-points, spin-polarised): 28 min on 16 vCPUs (AMD EPYC).", "r²SCAN+U single point with Berry-phase polarisation, 55 runs (36 atoms, 144 k-points, spin-polarised): 32 s to 2.3 min each on 16 vCPUs, summing to 93 min.", "HSE06 single point (36 atoms, 24 k-points, spin-polarised): 71 s on 16 vCPUs (AMD EPYC).", "HSE06 DFPT permittivity and Born charges with their ground state (36 atoms, 24 k-points, further k-points of its own for the field's response, spin-polarised): 7.9 min on 32 vCPUs (AMD EPYC).", "Together these used 37 vCPU-hours."]}}